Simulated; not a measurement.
{"formula": "SrY2PtO5", "space_group": "P4/mbm", "property": "effective masses", "method": {"name": "r²SCAN without spin–orbit coupling or phonons, as the bare bands' conductivity masses, averaged over each edge's carriers at 300 K", "program": "The DFT code and BoltzTraP2 26.3.1", "known_error": "We have no test on the edges of a gap that may lie between d levels, whose masses depend strongly on the functional."}, "notes": ["A carrier's mass is the harmonic mean over directions.", "The distance to the next band is the least at one k-point, among the states within 0.1 eV of the edge.", "Spin–orbit coupling on its heavy atoms can change the masses markedly.", "Coordinates of k are in the reciprocal axes of the conventional cell.", "The remaining notes are on the crystal's structure and ground state.", "In our tests on compounds of Rh, Ir, Pd, Pt or Au with oxygen or a halogen, the gap in r²SCAN was typically 30 to 50% narrower than HSE06's, which may itself be too wide.", "With spin–orbit coupling a gap in r²SCAN is usually too narrow, so it needn't be nearer the real one than the gap without."], "caution": "Some of these results are doubtful; see the notes after them.", "structure": {"cell": {"a": 6.474, "c": 5.832}, "sites": [["Sr", "2a", 0, 0, 0], ["Y", "4h", 0.1736, 0.6736, 0.5], ["Pt", "2d", 0, 0.5, 0], ["O", "2b", 0, 0, 0.5], ["O", "8k", 0.357, 0.857, 0.2576]], "relaxed_in": "r²SCAN", "starting_structure": "a calculated one from the Alexandria database"}, "values": {"electron_mass_mₑ": 2.5, "electron_masses_by_direction_mₑ": {"in the ab plane": 2.5, "along c": 2.6}, "electron_density_of_states_mass_mₑ": 6.6, "effective_density_of_conduction_states_at_300_K_per_cm3": 4.3e+20, "conduction_bottom_at": "near k = (0.25, 0.25, 0.5)", "distance_to_the_next_conduction_band_eV": 0.0, "hole_mass_mₑ": 2.3, "hole_masses_by_direction_mₑ": {"in the ab plane": 4.0, "along c": 1.2}, "hole_density_of_states_mass_mₑ": 3.6, "effective_density_of_valence_states_at_300_K_per_cm3": 1.7e+20, "valence_top_at": "Z", "distance_to_the_next_valence_band_eV": 0.0}, "ground_state": {"method": "r²SCAN", "program": "dft", "energy_above_hull_meV_per_atom": 52, "magnetic_order": "none"}, "notes_on_the_results": {"notes": ["HSE06 puts the conduction bottom at M, so the electrons' masses may differ from these."]}, "run_times": {"this_property": ["r²SCAN single point with band energies, 3 runs (18 atoms, 36 k-points): from 8 s (bands at 1 k-point) to 17 s (bands at 36 k-points) on 4 vCPUs (AMD EPYC), summing to 40 s.", "r²SCAN single point with band energies, 4 runs (18 atoms, 36 k-points): from 15 s (bands at 258 k-points) to 23 s (bands at 320 k-points) on 16 vCPUs (AMD EPYC), summing to 80 s.", "BoltzTraP2, band interpolation and Boltzmann transport (18 atoms, 10 bands, 480 irreducible k-points): 12 s on 4 vCPUs (AMD EPYC).", "Together these used 25 vCPU-minutes."]}}